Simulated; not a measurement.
{"formula": "CaCo2GeAs", "space_group": "I4mm", "property": "orbital make-up of the electronic states", "method": {"name": "r²SCAN, with Löwdin's projections of the states", "program": "our DFT code", "known_error": "In our tests on 61 crystals, our DFT code and VASP agreed within 0.05 eV on a centre and 1 point on a share nine times in ten, but another choice of orbitals often changes a share by 10 to 60% of itself, and typically moves a centre by 0.1 eV, or by 0.3 for an early metal's d and 0.7 for a metal's p."}, "notes": ["Our DFT code projects the states on free atoms' orbitals, made orthogonal by Löwdin's method, and our own script averages over energy, so counts and shares are approximate.", "A shell's centre is the mean energy of the middle 80% of its filled states, over all its element's atoms, and its marks are the means around their 10% and 90% points. Its count includes its share of the bonds, so a formally empty shell has one too.", "Energies are from the Fermi level, and states are counted down to −12 eV, or −17 for Ge 4s, Ge 4p, As 4s and As 4p. A shell may have gaps between its marks, so its centre is a mean and needn't be a level. Weight in a distant band can pull a mark far out, and the centre too.", "Densities of states are of both spins, and are converged to about 5%, except beside narrow peaks and in dips. Those at the Fermi level are averaged over about 0.1 eV, so beside a steep edge they take in its tail.", "The rest of the states lies in shells that aren't named, such as most elements' outer s, or in no orbital, as between the atoms. Most metals' empty p shells aren't projected on, so their neighbours' counts and shares take in part of that weight.", "The empty d shell of Ca is projected on for the shares, and not for the counts.", "The d shell of Ca is wide enough to take in part of the neighbours' states, so its weight at the Fermi level can be too high.", "The remaining notes are on the crystal's structure and ground state.", "r²SCAN puts the magnetic metals Cr, Fe and Co too low in energy beside many of their compounds, so one that has been made can seem unstable, most of all where that element is among its competing phases.", "r²SCAN can give a metal moments that are too large, or that the real one lacks, and can choose the wrong order."], "caution": "The crystal's structure or ground state is in some doubt; see the notes after the results.", "values": {"filled_shells": {"Co 3d": {"electrons_per_atom": 8.0, "centre_eV": -1.95, "lower_mark_eV": -3.9, "upper_mark_eV": -0.7}, "Ge 4s": {"electrons_per_atom": 1.5, "centre_eV": -9.21, "lower_mark_eV": -10.7, "upper_mark_eV": -4.5}, "Ge 4p": {"electrons_per_atom": 3.3, "centre_eV": -3.52, "lower_mark_eV": -6.0, "upper_mark_eV": -1.4}, "As 4s": {"electrons_per_atom": 1.6, "centre_eV": -12.15, "lower_mark_eV": -12.9, "upper_mark_eV": -7.1}, "As 4p": {"electrons_per_atom": 4.0, "centre_eV": -4.39, "lower_mark_eV": -6.2, "upper_mark_eV": -1.9}}, "states_at_the_fermi_level_per_eV_per_atom": 0.48, "mean_states_per_eV_per_atom_in_ranges_from_the_fermi_level": {"−1.5 to 0 eV": 1.04, "−0.3 to 0 eV": 0.48, "0 to 0.3 eV": 0.48, "0 to 1.5 eV": 0.53}, "shares_at_the_fermi_level_percent": {"Co 3d": 60, "Ca 3d": 10, "As 4p": 10, "Ge 4p": 9, "Ge 4s": 1, "As 4s": 1, "the rest": 8}, "states_at_the_fermi_level_per_eV_per_atom_of_its_element": {"Ca 3d": 0.25, "Co 3d": 0.72, "Ge 4s": 0.031, "Ge 4p": 0.21, "As 4s": 0.021, "As 4p": 0.24}}, "structure": {"cell": {"a": 3.982, "c": 10.182}, "sites": [["Ca", "2a", 0, 0, 0], ["Co", "4b", 0, 0.5, 0.2485], ["Ge", "2a", 0, 0, 0.3655], ["As", "2a", 0, 0, 0.6324]], "relaxed_in": "r²SCAN", "starting_structure": "a calculated one from the Open Quantum Materials Database"}, "ground_state": {"method": "r²SCAN", "program": "our DFT code", "energy_above_hull_meV_per_atom": 48, "magnetic_order": "antiferromagnetic"}, "notes_on_the_results": {"notes": ["Within 1.5 eV of the Fermi level the density of states, per eV and atom and averaged over about 0.1 eV, is highest (1.81) at −1.45 eV. It stays above half of that from −1.63 to −0.73 eV, which reaches beyond those 1.5 eV. Within 1.5 eV of the Fermi level it is lowest (0.37) at the upper end of that range.", "The remaining notes are on the crystal's structure and ground state.", "In its magnetic order, a distortion strains the crystal by up to 1.3%, which is averaged out in the structure that is given."]}, "run_times": {"this_property": ["Our DFT code, r²SCAN single point with density of states, 2 runs (10 atoms, 294 k-points, 2,352-point k-mesh for the density of states, spin-polarised): 1.9 to 2.8 min each on 16 vCPUs (AMD EPYC).", "Of these, the runs added for the analysis of the shells (methods run: r²SCAN) used 45 vCPU-minutes.", "Of these, the runs added for the analysis of the Fermi level (methods run: r²SCAN) used 30 vCPU-minutes.", "A calculation may also rest on runs that weren't added for it."]}}